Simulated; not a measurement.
{"formula": "Y4IrSe3", "space_group": "Cmmm", "property": "Mössbauer parameters", "of": {"nucleus": "193Ir"}, "method": {"name": "r²SCAN", "program": "dft", "known_error": "These runs use the DFT code's usual PAW data, as the ground state did."}, "notes": ["The hyperfine field rests on the calculated magnetic order, leaves out its orbital and dipolar parts, which can be as large, and isn't given as a value. It has hardly been tested at this nucleus, and may be several times off.", "Spin–orbit coupling is left out, which can move the gradients at and beside Ir. In our tests it moved some heavy elements' by next to nothing, and Bi's in Bi₂Se₃ by over half.", "The gradients are those of the magnetic state, whose order, uneven filling of the orbitals or slight distortion can give a site a gradient or an asymmetry that the structure's symmetry forbids.", "Where the asymmetry is near 1, the signs and Vzz's axis say little."], "caution": "The crystal's structure or ground state is in some doubt; see the notes after the results.", "values": {"sites": {"Ir": {"isomer_shift_mm_per_s": 3.28, "quadrupole_splitting_mm_per_s": 1.93, "Vzz_1e21_V_per_m2": 11.2, "asymmetry": 0.87, "Vzz_axis": "along c", "contact_hyperfine_field_T": null}}}, "structure": {"cell": {"a": 8.407, "b": 11.674, "c": 4.014}, "sites": [["Y", "4g", 0.2716, 0, 0], ["Y", "4j", 0, 0.2655, 0.5], ["Ir", "2c", 0.5, 0, 0.5], ["Se", "2d", 0, 0, 0.5], ["Se", "4e", 0.25, 0.25, 0]], "relaxed_in": "r²SCAN", "starting_structure": "a calculated one from the Alexandria database"}, "ground_state": {"method": "r²SCAN", "program": "dft", "energy_above_hull_meV_per_atom": 27, "magnetic_order": "antiferromagnetic"}, "notes_on_the_results": {"notes": ["The parameters are for atoms at rest. Velocities are for the γ ray of 73 keV. The splitting has the sign of eQVzz, for the ground level's tabulated quadrupole moment Q of +751 mb (Stone, IAEA, INDC(NDS)-0833, 2021).", "At Ir, a coarser mesh of k-points changes the quadrupole splitting by 0.14 mm/s.", "At Ir the calculation gives a contact hyperfine field of size 45.7 T.", "By Löwdin's projections in the DFT code, Ir's d orbitals hold 8.17 electrons, and dxy + dx²−y² − (dxz + dyz)/2 − dz² is −0.04, with z along the axis of Vzz. These counts move charge from anions to cations, so they compare only between sites with like neighbours, and to about 0.03 electron. A positive imbalance makes Vzz more positive, but uneven p orbitals, which aren't counted, often outweigh it.", "The isomer shift is against Ir metal, from the density at the nucleus by a straight line that is fitted to the measured shifts of 7 sites. So few sites make the known error itself unsure, and five of them are complex ions, which we calculated in salts of our own choice.", "The remaining notes are on the crystal's structure and ground state.", "Only some starts reach its moments, and DFT often gives such a metal moments that the real one lacks, so this one's may not be real.", "Spin–orbit coupling takes the ground state's density of states at the Fermi level from 0.38 to 0.54 per eV per atom. So large a change may come from a sharp peak, and is then unreliable."]}, "run_times": {"this_property": ["r²SCAN single point with electric field gradients (16 atoms, 480 k-points, spin-polarised): 62 s on 16 vCPUs (Intel Xeon).", "r²SCAN single point with electric field gradients on a coarser k-mesh as a check (16 atoms, 216 k-points, spin-polarised): 50 s on 16 vCPUs (Intel Xeon).", "r²SCAN single point (16 atoms, 216 k-points, spin-polarised): 58 s on 16 vCPUs (AMD EPYC).", "Together these used 45 vCPU-minutes."]}}